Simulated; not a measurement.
{"material": "amorphous HfSiO₄", "defect": "Ce in place of Si", "method": "These results are calculated by density functional theory, in the hybrid HSE06 unless a key names another functional. The film is modelled by 6 periodic cells, with no surface, which were chosen from 8 for a low energy, a wide gap and few dangling bonds. First the learned potential PET-MAD-S 1.6 quenched them from the melt at about 70 K/ps, with springs to keep hot anions from pairing. r²SCAN then aged each by keeping whichever of over 100 local disturbances lowered it, and r²SCAN+rVV10 relaxed it to zero stress. Plain r²SCAN then relaxed its atoms once more. Each site is a random Si atom of a cell. The film only relaxes about the defect, and isn't melted or annealed with it, so an impurity that was there during growth may be bonded otherwise. Our plane-wave PAW DFT code relaxed each charge at fixed volume and spin, first in r²SCAN (500 eV) from distorted starts and from the neighbouring charges' structures, and then in HSE06 (450 eV) from the best of those, at Γ. Spin–orbit coupling and zero-point motion are left out. Charged cells have Kumagai and Oba's correction, and vertical levels that of Gake et al., both in our own code, with the film's dielectric constants from perturbation theory in r²SCAN, at Γ in one to three of its cells.", "known_error": "In our tests, mostly on vacancies, H and main-group guests in oxides and nitrides, a site's thermodynamic level in HSE06 moved by 0.05 eV in VASP at the same structures (root mean square), by 0.2 in a cell four times as large, and by 0.2 with 60% more starts, which moved a mean of six sites by 0.1. Most hardly moved, and a few by 1 eV or more. Those starts moved HSE06's vertical levels by 0.4 eV, and formation energies in both HSE06 and r²SCAN by 0.2, apart from two sites in Si₃N₄. Where we compared them, HSE06's gaps of such cells lay from about 1.5 eV under measured ones (SiO₂ and AlN) to about 1 over (Nb₂O₅), so whether a level near an edge is in a real film's gap isn't settled.", "check_against_measurements": "In HSE06, eleven vertical levels in amorphous oxides were 0.9 eV from measured absorption, photoemission and detrapping energies (root mean square), which misses our bar of 0.6, though an absorption also has the attraction that these leave out. The error in a change was 1.2 eV, against 2.1 for predicting none. HSE06's thermodynamic levels in two silicate glasses failed against redox potentials in melts: under 80% of pairs were in order, and changes were worse than predicting none. A melt compensates each charge and these cells don't, and the errors follow the defect's charge, by about 1 eV for each unit.", "definitions": "A level is the Fermi level at which two relaxed charges are equal in energy, whatever barrier lies between them. A vertical level keeps the atoms of its first charge, and has no attraction between electron and hole. Each method's edges are its own highest filled and lowest empty levels of the same cell with nothing added. They can be tail states, and they and the film's own traps can lie on the miscoordinated atoms that a fast quench leaves. U is the level at which a charge gains an electron less that at which it loses one. It is given only at sites where every carrier is on or beside the defect, and the spin on the Ce changes in both steps with no bond between anions made or broken, so its mean needn't be the difference of the mean levels. A carrier counts as spread if under about half of it lies in a sphere of 15 atoms' volume. So small a cell can't hold a shallow, hydrogen-like state. A state with no unpaired electron is spin-restricted. Each method has its own state of each charge, which is the lowest that it found, except that one with a spread carrier has to be 0.7 eV lower to count, and one with a carrier trapped elsewhere 0.5 eV. Charges that weren't tried can be lower, as the film itself can trap further carriers. A bond is any contact within 0.45 Å of the covalent radii's sum that no third atom bridges at over 80°. Formation energies have the Fermi level at the method's own valence edge, and exchange atoms with fcc Ce and Si. They leave out what the glass itself gained, where undoing the defect shows a gain. If the Ce held all the change, its formal valence would be the charge plus 4. An atom's spin or share is that in its Voronoi cell.", "charges_tried": ["+1", "0", "−1"], "site": "5 of 6", "place_angstrom": [11.31, 9.56, 4.89], "bonds_of_the_Si_that_was_there_in_r2scan": "O at 1.59, O at 1.60, O at 1.63, O at 1.66 Å", "the_host_cells_atoms_by_number_of_bonds_in_r2scan": {"Hf": {"5": 5, "6": 9, "7": 4}, "O": {"2": 40, "3": 29, "4": 3}, "Si": {"4": 18}}, "structure_before_relaxing_made_from_the_r2scan_host": {"lattice_angstrom": [[11.917, 0.089, -0.048], [0.1, 10.959, -0.023], [-0.044, -0.022, 11.707]], "positions_angstrom": {"Hf1": [8.77, 1.28, 11.3], "Hf2": [3.52, 7.93, 1.06], "Hf3": [5.63, 10.28, 0.23], "Hf4": [7.26, 10.35, 9.0], "Hf5": [11.68, 1.98, 4.82], "Hf6": [3.83, 9.63, 4.35], "Hf7": [6.43, 8.06, 6.2], "Hf8": [4.87, 8.41, 9.19], "Hf9": [7.52, 6.52, 8.94], "Hf10": [10.15, 3.34, 2.2], "Hf11": [7.11, 8.44, 2.9], "Hf12": [7.24, 3.29, 9.19], "Hf13": [11.33, 5.19, 5.19], "Hf14": [0.29, 3.2, 10.49], "Hf15": [1.76, 10.79, 9.39], "Hf16": [8.92, 8.49, 11.28], "Hf17": [0.06, 0.48, 0.44], "Hf18": [10.35, 4.05, 7.98], "O19": [3.36, 3.97, 8.41], "O20": [3.06, 6.53, 9.05], "O21": [10.43, 0.71, 10.25], "O22": [10.52, 1.32, 3.08], "O23": [12.01, 10.23, 8.63], "O24": [5.75, 6.94, 8.07], "O25": [9.33, 9.65, 9.22], "O26": [10.73, 4.71, 10.14], "O27": [1.11, 6.04, 4.98], "O28": [8.04, 8.33, 4.79], "O29": [8.25, 10.84, 2.82], "O30": [1.53, 7.56, 7.08], "O31": [10.36, 8.79, 5.96], "O32": [9.82, 6.41, 4.9], "O33": [5.85, 2.89, 10.71], "O34": [8.52, 4.91, 8.46], "O35": [10.9, 3.3, 6.06], "O36": [6.68, 6.6, 2.67], "O37": [0.69, 7.6, 9.62], "O38": [2.1, 0.93, 7.92], "O39": [6.04, 6.36, 5.38], "O40": [10.88, 8.17, 11.49], "O41": [10.05, 0.55, 7.5], "O42": [5.52, 9.01, 1.8], "O43": [1.62, 1.9, 5.44], "O44": [7.21, 8.32, 9.88], "O45": [6.12, 0.85, 1.35], "O46": [4.07, 4.96, 10.86], "O47": [11.17, 2.48, 0.46], "O48": [8.79, 6.39, 10.75], "O49": [5.72, 9.12, 4.58], "O50": [7.51, 0.25, 7.24], "O51": [1.34, 0.48, 1.91], "O52": [11.59, 3.72, 3.56], "O53": [8.39, 8.41, 1.4], "O54": [8.7, 1.75, 5.4], "O55": [8.72, 2.66, 7.79], "O56": [5.89, 9.38, 7.68], "O57": [8.45, 2.06, 1.49], "O58": [3.17, 10.62, 5.87], "O59": [5.26, 4.59, 3.55], "O60": [1.71, 7.49, 0.34], "O61": [3.64, 10.64, 0.53], "O62": [10.53, 9.63, 3.43], "O63": [11.61, 11.06, 5.31], "O64": [3.98, 2.03, 6.62], "O65": [7.8, 10.4, 11.31], "O66": [11.17, 5.58, 7.12], "O67": [5.84, 3.29, 7.88], "O68": [8.3, 7.44, 7.07], "O69": [1.64, 4.57, 10.28], "O70": [4.63, 8.21, 11.17], "O71": [11.74, 2.81, 8.69], "O72": [3.7, 0.37, 3.22], "O73": [0.91, 9.76, 11.18], "O74": [3.19, 7.84, 5.03], "O75": [5.96, 4.7, 0.99], "O76": [5.39, 10.35, 9.91], "O77": [4.39, 4.5, 6.05], "O78": [10.21, 10.81, 1.0], "O79": [7.63, 1.3, 9.68], "O80": [8.87, 3.71, 3.67], "O81": [2.84, 9.01, 8.9], "O82": [6.82, 2.05, 3.62], "O83": [2.78, 9.19, 2.49], "O84": [6.51, 5.19, 10.09], "O85": [8.66, 3.46, 10.85], "O86": [9.91, 4.9, 1.0], "O87": [6.94, 3.88, 5.46], "O88": [0.75, 8.63, 4.77], "O89": [1.23, 1.33, 10.74], "O90": [4.13, 6.35, 1.94], "Si91": [8.7, 1.27, 6.96], "Si92": [7.29, 1.24, 2.34], "Si93": [7.84, 2.89, 4.58], "Si94": [0.51, 8.15, 11.15], "Si95": [2.66, 1.13, 6.41], "Si96": [5.55, 4.38, 11.16], "Si97": [5.65, 4.84, 5.11], "Si98": [10.5, 10.73, 8.84], "Si99": [9.23, 7.66, 5.71], "Si100": [9.9, 10.86, 2.62], "Si101": [9.46, 4.92, 11.15], "Si102": [1.93, 7.63, 8.61], "Si103": [4.38, 3.44, 7.26], "Si104": [5.5, 5.56, 2.29], "Si105": [2.92, 10.8, 1.99], "Si106": [3.04, 4.97, 9.63], "Si107": [1.69, 7.47, 5.45], "Ce108": [11.31, 9.56, 4.89]}}, "gap_in_hse06_ev": 5.92, "gap_in_r2scan_ev": 4.71, "levels": [{"charges": "+1/0", "above_valence_edge_in_hse06_ev": 0.63, "below_conduction_edge_in_hse06_ev": 5.29, "above_valence_edge_in_r2scan_ev": -0.1, "notes_on_hse06": ["Here a carrier lies mainly on the film's atoms beyond the defect's first neighbours at charge +1, in a trap that the film has anyway or that the defect made."]}, {"charges": "0/−1", "above_valence_edge_in_hse06_ev": 3.2, "below_conduction_edge_in_hse06_ev": 2.72, "above_valence_edge_in_r2scan_ev": 2.73}], "vertical_levels": [{"from_charge": "0", "to_charge": "−1", "above_valence_edge_in_hse06_ev": 4.68, "below_conduction_edge_in_hse06_ev": 1.24}, {"from_charge": "−1", "to_charge": "0", "above_valence_edge_in_hse06_ev": 1.78, "below_conduction_edge_in_hse06_ev": 4.14}], "states_in_hse06": [{"charge": "+1", "unpaired_electrons": 1, "carriers": "some trapped elsewhere in the film", "lowest_of_the_charges_tried_at_fermi_levels": "below 0.63 eV", "formation_energy_in_r2scan_ev": 0.03, "correction_included_in_hse06_ev": 0.47, "bonds_of_the_added_Ce": "O at 1.93, O at 2.05, O at 2.17, O at 2.34, O at 2.75, O at 3.13 Å", "atoms_with_most_spin": [{"atom": "O33", "spin": 0.76, "from_the_added_atom_angstrom": 8.8, "bonds": "Si at 1.68, Hf at 2.33 Å"}, {"atom": "O67", "spin": 0.21, "from_the_added_atom_angstrom": 8.1, "bonds": "Si at 1.61, Hf at 1.96 Å"}], "other_minima": [{"uncorrected_energy_over_this_in_hse06_ev": 0.41, "unpaired_electrons": 1}, {"uncorrected_energy_over_this_in_hse06_ev": 0.75, "unpaired_electrons": 1, "carriers": "on or beside the defect"}], "unpaired_electrons_tried_in_either_method": [1], "starts": {"HSE06": 3, "r²SCAN": 9}, "largest_force_ev_per_angstrom": 0.028, "relaxed_positions_of_atoms_that_moved_over_0.15_angstrom": {"Hf5": [11.97, 2.29, 4.73], "Hf6": [3.64, 9.59, 4.38], "Hf7": [6.02, 7.86, 6.12], "Hf11": [6.99, 8.17, 2.87], "Hf12": [7.41, 3.26, 9.18], "Hf13": [11.51, 5.39, 5.28], "Hf17": [0.17, 0.59, 0.52], "O19": [3.19, 4.04, 8.37], "O20": [2.88, 6.61, 8.92], "O22": [10.73, 1.49, 3.12], "O24": [5.59, 6.85, 8.17], "O27": [1.45, 6.05, 5.28], "O28": [7.85, 8.19, 4.78], "O29": [8.48, 10.95, 2.9], "O30": [1.37, 7.86, 7.11], "O31": [10.01, 8.73, 6.3], "O32": [9.92, 6.52, 4.96], "O33": [5.53, 2.87, 10.49], "O35": [11.07, 3.48, 6.02], "O36": [6.61, 6.33, 2.49], "O37": [0.59, 7.7, 9.68], "O39": [6.11, 6.14, 5.25], "O42": [5.51, 8.86, 1.67], "O43": [1.9, 2.17, 5.4], "O45": [6.34, 0.77, 1.3], "O46": [4.05, 5.16, 10.69], "O49": [5.51, 8.89, 4.39], "O50": [7.44, 0.38, 7.29], "O51": [1.51, 0.59, 1.92], "O52": [11.64, 4.02, 3.54], "O59": [5.18, 4.38, 3.54], "O61": [3.83, 10.85, 0.53], "O62": [10.8, 9.81, 3.54], "O63": [11.92, 11.47, 5.51], "O64": [4.1, 1.98, 6.87], "O66": [11.24, 5.7, 7.2], "O67": [5.72, 3.47, 8.2], "O68": [8.01, 7.22, 7.03], "O74": [3.79, 7.69, 5.94], "O75": [5.69, 4.42, 0.93], "O78": [10.35, 10.94, 1.07], "O83": [2.88, 9.23, 2.36], "O87": [6.88, 3.67, 5.51], "O88": [1.79, 8.58, 4.7], "O90": [4.05, 6.21, 1.95], "Si92": [7.45, 1.22, 2.34], "Si96": [5.43, 4.45, 11.06], "Si97": [5.64, 4.64, 5.07], "Si99": [9.01, 7.6, 5.76], "Si100": [10.11, 10.98, 2.72], "Si102": [1.8, 7.79, 8.66], "Si104": [5.37, 5.33, 2.25], "Si105": [3.08, 10.86, 1.96], "Si106": [2.91, 5.09, 9.55], "Si107": [2.22, 7.38, 5.75], "Ce108": [11.71, 9.55, 5.5]}}, {"charge": "0", "unpaired_electrons": 0, "lowest_of_the_charges_tried_at_fermi_levels": "above 0.63 eV and below 3.20 eV", "formation_energy_in_r2scan_ev": -0.07, "bonds_of_the_added_Ce": "O at 1.93, O at 2.05, O at 2.17, O at 2.33, O at 2.83, O at 3.02 Å", "unpaired_electrons_tried_in_either_method": [0], "starts": {"HSE06": 1, "r²SCAN": 8}, "largest_force_ev_per_angstrom": 0.041, "relaxed_positions_of_atoms_that_moved_over_0.15_angstrom": {"Hf5": [11.99, 2.32, 4.73], "Hf6": [3.62, 9.6, 4.42], "Hf7": [6.01, 7.88, 6.13], "Hf11": [7.0, 8.28, 2.89], "Hf13": [11.46, 5.39, 5.28], "Hf17": [0.15, 0.59, 0.51], "O22": [10.74, 1.49, 3.13], "O24": [5.57, 6.88, 8.15], "O27": [1.4, 6.08, 5.26], "O28": [7.83, 8.23, 4.81], "O29": [8.49, 10.94, 2.91], "O30": [1.39, 7.79, 7.17], "O31": [10.01, 8.69, 6.33], "O35": [11.06, 3.48, 6.01], "O36": [6.61, 6.43, 2.59], "O39": [6.06, 6.15, 5.29], "O42": [5.5, 8.91, 1.68], "O43": [1.92, 2.19, 5.44], "O45": [6.33, 0.74, 1.36], "O47": [11.28, 2.58, 0.48], "O49": [5.5, 8.94, 4.42], "O51": [1.48, 0.59, 1.93], "O52": [11.65, 4.03, 3.53], "O59": [5.19, 4.42, 3.5], "O61": [3.79, 10.85, 0.56], "O62": [10.79, 9.83, 3.61], "O63": [11.92, 11.52, 5.53], "O64": [4.13, 1.98, 6.92], "O67": [5.88, 3.59, 7.9], "O68": [7.98, 7.22, 7.03], "O74": [3.76, 7.7, 5.9], "O75": [5.81, 4.54, 0.97], "O77": [4.32, 4.36, 5.95], "O78": [10.36, 10.93, 1.1], "O87": [6.89, 3.73, 5.45], "O88": [1.73, 8.62, 4.77], "Si92": [7.46, 1.21, 2.35], "Si95": [2.76, 1.26, 6.47], "Si97": [5.61, 4.66, 5.04], "Si99": [8.98, 7.59, 5.77], "Si100": [10.12, 10.98, 2.75], "Si102": [1.84, 7.75, 8.71], "Si104": [5.41, 5.41, 2.26], "Si107": [2.18, 7.39, 5.75], "Ce108": [11.68, 9.6, 5.58]}}, {"charge": "−1", "unpaired_electrons": 1, "carriers": "on or beside the defect", "lowest_of_the_charges_tried_at_fermi_levels": "above 3.20 eV", "formation_energy_in_r2scan_ev": 2.67, "correction_included_in_hse06_ev": -0.14, "bonds_of_the_added_Ce": "O at 2.10, O at 2.18, O at 2.26, O at 2.46, O at 2.81 Å", "atoms_with_most_spin": [{"atom": "Ce108", "spin": 0.99}], "unpaired_electrons_tried_in_either_method": [1], "starts": {"HSE06": 1, "r²SCAN": 8}, "largest_force_ev_per_angstrom": 0.029, "relaxed_positions_of_atoms_that_moved_over_0.15_angstrom": {"Hf5": [11.94, 2.22, 4.77], "Hf6": [3.65, 9.61, 4.37], "Hf7": [6.0, 7.81, 6.14], "Hf11": [7.0, 8.23, 2.89], "Hf13": [11.5, 5.37, 5.32], "Hf17": [0.13, 0.62, 0.53], "O22": [10.73, 1.48, 3.07], "O24": [5.58, 6.83, 8.2], "O27": [1.46, 6.01, 5.33], "O28": [7.82, 8.15, 4.8], "O29": [8.46, 10.93, 2.88], "O30": [1.42, 7.79, 7.15], "O31": [9.85, 8.81, 6.43], "O32": [9.98, 6.61, 5.01], "O33": [5.74, 2.82, 10.6], "O35": [11.02, 3.48, 6.03], "O36": [6.6, 6.39, 2.56], "O37": [0.6, 7.69, 9.71], "O39": [6.06, 6.1, 5.26], "O42": [5.49, 8.89, 1.69], "O43": [1.9, 2.16, 5.44], "O45": [6.29, 0.73, 1.34], "O47": [11.31, 2.62, 0.51], "O49": [5.49, 8.88, 4.41], "O51": [1.5, 0.62, 1.9], "O52": [11.6, 4.05, 3.56], "O59": [5.15, 4.39, 3.49], "O61": [3.8, 10.85, 0.51], "O62": [10.82, 9.75, 3.36], "O63": [11.8, 11.51, 5.53], "O64": [4.11, 1.97, 6.92], "O66": [11.21, 5.66, 7.24], "O67": [5.85, 3.62, 7.92], "O68": [7.95, 7.14, 7.03], "O74": [3.84, 7.61, 6.09], "O75": [5.77, 4.49, 0.97], "O77": [4.29, 4.34, 5.95], "O78": [10.29, 10.98, 1.01], "O83": [2.85, 9.26, 2.36], "O87": [6.84, 3.66, 5.45], "O88": [1.94, 8.48, 4.7], "Si97": [5.58, 4.61, 5.03], "Si99": [8.99, 7.63, 5.83], "Si100": [10.1, 10.96, 2.67], "Si102": [1.83, 7.76, 8.7], "Si104": [5.38, 5.38, 2.25], "Si105": [3.06, 10.88, 1.95], "Si107": [2.28, 7.32, 5.79], "Ce108": [11.69, 9.42, 5.43]}}]}